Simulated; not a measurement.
{"material": "amorphous SiO₂/largely crystalline HfO₂ with an oxide layer of Th, at 3.6×10¹⁴ cations/cm²", "family": "thinner and thicker dipole layers between amorphous silica and largely crystalline hafnia", "design": {"dopant": "Th", "codopant": null, "share": 50, "cations": 4}, "added_cations_1e14_per_cm2": {"Th": 3.63}, "method": "Learned potentials made this structure. NEP89 quenched the two films, and PET-MAD relaxed them, and then, with every mass set to 25 u, melted the middle of the stack at 5000 K, held it at 3200 K for 4.5 ps, cooled it to 1400 K in 9 ps and then to 100 K, and relaxed it. r²SCAN at 500 eV (PAW, Γ point, dipole correction) then relaxed it for up to 12 steps, towards 0.12 eV/Å. Atoms tagged 0 stayed where the potentials put them, and those tagged 2 moved as one body. The undoped stacks' and crystalline oxides' values were calculated beforehand in the DFT code, with the same PAW files. A threshold shift is the vacuum step of a blank, which is the same stack with a layer of HfO₂, less this stack's. The blank's layer has as many cations as this one. What HSE06 adds to the blank is taken from a blank with eight. No cell was tested for whether bonds still join the silica to the hafnia.", "check_against_measurements": "At this dose the method failed its check. With La, Al and Y, mean shifts from the blank were 0.165 V off, where predicting no shift gives 0.166, though the three came out in the measured order. From the stack with no layer, which wasn't the check's zero, they were 0.05 V off. The measured values were interpolated or scaled from other doses, and the other elements and quantities are unchecked at this one. No measured shift was compared for Th.", "limits": "There is no silicon channel, gate metal or fixed charge, and the layer was put at the interface by hand. The potentials have no explicit long-range electrostatics. PET-MAD's energies favour large dipoles more than r²SCAN's do, so it probably exaggerates differences between layers. The slab's free faces can set its gap. The melt's height is fixed by an assumed volume for each oxide, which the added thickness mostly repeats.", "note": "This is one small glass. Its step scatters from glass to glass by 0.6 to 1.2 V, depending on the layer, so only the mean of many is a prediction. A state's shares are as the DFT code divides it among the atoms, and another division would give other shares.", "zero_of_the_shifts": "The blank only adds HfO₂ to HfO₂, which should shift nothing, yet its vacuum step lies 0.21 ± 0.05 V from that of the stack with no layer, for an unknown cause. So the zero of these shifts is unsure by about that much, and those from the blank were mostly more negative than the measured ones.", "threshold_shift_of_all_cells_V": {"mean": -0.391, "standard_error": 0.071, "cells": 128, "mean_from_the_stack_with_no_layer": -0.178}, "r2SCAN": {"vacuum_step_hafnia_less_silica_eV": 0.276, "slab_gap_eV": 3.544, "highest_filled_state_shares": {"Si": 0.0, "O": 0.95, "Hf": 0.05, "Th": 0.0}, "lowest_empty_state_shares": {"Si": 0.36, "O": 0.64, "Hf": 0.0, "Th": 0.0}, "threshold_shift_V": -0.878, "largest_force_left_eV_per_angstrom": 0.285, "dopants": {"Th": {"effective_coordination_number": 5.6, "oxygen_bond_angstrom": 2.31, "share_of_its_oxygens_on_Si": 0.33, "share_of_its_oxygens_on_Hf": 0.76}}, "Si_O_Si_bridges": 43, "oxygens_on_one_Si": 9, "O_O_bonds": 0}, "structure_from_the_learned_potentials": {"cell_angstrom": [10.5, 10.5, 28.0], "elements": "Si Si O O O O O Si O O Si O O O Si O O O Si O O Si Si O O O O Si O O O O Si O Si O Si O Si O O O O O Si O Si Si Si O O Si Si O O O O O O Si O O O O O Si O Si Si O Si O O O O Hf O Hf Hf Hf O O O O O O Hf Hf Hf O O O Hf Hf Hf O O O O O Hf O O O O Hf Hf O O Hf O Hf O O O Hf Hf O O O Hf Hf O O Hf O Hf Hf O Hf O Hf O O O O O O O O O O O O Th Th O O O O Th O O O Th O", "tags": "000111010100000011001001000110110001111011011111100000000101101100010110222122122112112112122112112122221111222212121212121111222122111111112222111111111111", "positions_angstrom": [[7.484, 8.54, 6.188], [7.099, 0.85, 6.176], [1.597, 6.34, 5.845], [3.73, 0.521, 16.604], [8.222, 4.453, 11.809], [8.339, 9.179, 11.46], [4.735, 9.194, 8.854], [1.769, 7.902, 11.207], [6.748, 2.186, 5.31], [9.803, 10.198, 13.5], [2.865, 2.581, 6.313], [6.34, 3.605, 7.42], [8.898, 7.745, 6.234], [1.711, 3.65, 5.876], [1.023, 4.974, 6.487], [5.766, 0.5, 7.076], [5.317, 3.03, 14.292], [5.603, 3.99, 11.849], [5.43, 6.338, 5.951], [4.28, 2.982, 5.672], [9.21, 1.022, 10.976], [6.027, 9.98, 8.326], [9.657, 0.68, 8.006], [0.057, 3.128, 11.379], [5.428, 6.012, 7.566], [2.886, 7.628, 7.802], [1.308, 4.886, 8.089], [4.127, 1.036, 11.822], [3.523, 2.483, 12.296], [9.919, 5.189, 6.295], [6.873, 0.065, 9.63], [0.127, 5.168, 12.899], [6.574, 5.019, 8.203], [10.076, 2.051, 8.801], [5.82, 3.424, 5.879], [1.52, 1.438, 10.091], [8.352, 10.284, 10.296], [5.565, 0.843, 12.475], [4.539, 3.587, 12.968], [6.456, 7.503, 5.522], [3.161, 10.368, 12.402], [10.008, 5.253, 10.163], [7.07, 8.876, 7.736], [3.671, 4.784, 13.622], [6.746, 5.04, 11.406], [6.538, 4.958, 9.782], [9.827, 4.581, 11.646], [3.303, 9.05, 13.396], [9.534, 8.878, 12.597], [3.097, 2.569, 7.912], [2.08, 8.963, 5.716], [1.762, 10.338, 6.546], [2.645, 7.499, 6.198], [8.332, 1.097, 7.196], [2.472, 10.2, 7.99], [7.482, 9.965, 5.376], [10.321, 6.966, 8.246], [2.44, 8.948, 10.138], [4.007, 6.961, 5.508], [0.62, 5.912, 9.214], [2.771, 7.794, 12.472], [2.395, 1.121, 5.792], [9.364, 9.967, 9.029], [4.048, 1.144, 10.1], [0.201, 0.15, 6.876], [9.241, 6.435, 7.124], [7.943, 5.784, 7.816], [10.429, 1.917, 10.379], [3.154, 8.936, 8.724], [0.342, 8.452, 11.707], [2.816, 1.55, 9.178], [5.884, 4.93, 5.224], [5.501, 4.101, 20.76], [5.503, 7.602, 20.753], [8.028, 0.608, 20.954], [0.151, 7.594, 18.666], [8.026, 7.606, 20.951], [4.244, 0.601, 22.337], [7.758, 9.442, 17.256], [9.494, 4.104, 22.349], [2.774, 7.598, 20.944], [6.351, 5.677, 15.182], [3.348, 4.338, 17.941], [0.254, 0.614, 20.756], [7.709, 1.918, 15.101], [1.584, 6.037, 19.078], [4.246, 4.099, 22.343], [7.693, 2.314, 17.378], [2.277, 9.494, 16.632], [5.534, 2.353, 22.717], [6.396, 0.6, 17.106], [0.25, 4.102, 20.766], [9.494, 7.604, 22.338], [4.606, 4.616, 15.627], [10.238, 4.129, 18.516], [3.095, 2.347, 22.772], [1.449, 9.506, 19.062], [9.434, 9.23, 18.441], [0.286, 9.356, 22.7], [9.426, 6.046, 18.428], [1.663, 9.352, 21.233], [0.252, 7.6, 20.756], [2.778, 0.604, 20.947], [3.096, 9.349, 22.758], [9.299, 2.314, 18.732], [0.011, 0.598, 18.621], [5.19, 3.969, 18.736], [9.066, 0.623, 16.881], [8.345, 5.859, 22.771], [9.498, 0.605, 22.341], [5.505, 0.612, 20.758], [1.659, 2.352, 21.246], [1.294, 7.694, 17.012], [5.534, 9.352, 22.705], [6.67, 2.453, 19.127], [6.91, 5.854, 21.242], [2.535, 2.442, 17.402], [8.026, 4.105, 20.963], [2.891, 5.862, 15.768], [3.096, 5.854, 22.769], [7.284, 5.706, 17.226], [6.913, 9.356, 21.241], [1.317, 2.306, 19.098], [5.067, 5.908, 17.375], [9.462, 1.066, 14.886], [7.267, 9.665, 15.137], [4.243, 7.599, 22.332], [1.658, 5.849, 21.245], [8.347, 9.355, 22.769], [3.056, 6.472, 17.624], [0.285, 5.856, 22.717], [6.91, 2.355, 21.248], [3.737, 8.484, 17.646], [6.027, 3.583, 16.901], [6.726, 9.377, 18.995], [0.165, 2.516, 14.538], [6.758, 5.442, 19.109], [1.667, 6.571, 10.265], [8.604, 4.118, 17.07], [2.351, 9.26, 14.685], [8.347, 2.354, 22.776], [5.534, 5.853, 22.709], [0.286, 2.351, 22.72], [2.775, 4.1, 20.96], [1.363, 4.367, 14.633], [5.701, 0.765, 14.798], [4.085, 2.127, 18.708], [4.838, 8.934, 13.929], [7.705, 7.551, 16.616], [3.053, 3.11, 15.575], [4.776, 10.48, 18.64], [0.907, 3.894, 16.963], [6.525, 6.464, 12.099], [8.943, 7.706, 13.504], [6.816, 7.547, 14.054], [1.175, 0.718, 16.954]]}, "structure_after_r2SCAN": {"cell_angstrom": [10.5, 10.5, 28.0], "elements": "Si Si O O O O O Si O O Si O O O Si O O O Si O O Si Si O O O O Si O O O O Si O Si O Si O Si O O O O O Si O Si Si Si O O Si Si O O O O O O Si O O O O O Si O Si Si O Si O O O O Hf O Hf Hf Hf O O O O O O Hf Hf Hf O O O Hf Hf Hf O O O O O Hf O O O O Hf Hf O O Hf O Hf O O O Hf Hf O O O Hf Hf O O Hf O Hf Hf O Hf O Hf O O O O O O O O O O O O Th Th O O O O Th O O O Th O", "tags": "000111010100000011001001000110110001111011011111100000000101101100010110222122122112112112122112112122221111222212121212121111222122111111112222111111111111", "positions_angstrom": [[7.484, 8.54, 6.188], [7.099, 0.85, 6.176], [1.597, 6.34, 5.845], [3.063, 0.399, 16.757], [8.175, 4.278, 11.73], [8.351, 9.136, 11.426], [4.735, 9.194, 8.854], [1.751, 7.818, 11.168], [6.748, 2.186, 5.31], [9.819, 10.008, 13.522], [2.865, 2.581, 6.313], [6.34, 3.605, 7.42], [8.898, 7.745, 6.234], [1.711, 3.65, 5.876], [1.023, 4.974, 6.487], [5.766, 0.5, 7.076], [5.166, 2.837, 14.134], [5.552, 3.852, 11.755], [5.43, 6.338, 5.951], [4.28, 2.982, 5.672], [9.224, 1.003, 10.973], [6.027, 9.98, 8.326], [9.657, 0.68, 8.006], [0.105, 3.137, 11.31], [5.428, 6.012, 7.566], [2.886, 7.628, 7.802], [1.308, 4.886, 8.089], [4.131, 0.891, 11.652], [3.482, 2.324, 12.081], [9.919, 5.189, 6.295], [6.897, 0.06, 9.606], [0.011, 5.175, 12.811], [6.574, 5.019, 8.203], [10.076, 2.051, 8.801], [5.82, 3.424, 5.879], [1.515, 1.371, 10.057], [8.365, 10.266, 10.295], [5.615, 0.718, 12.18], [4.434, 3.435, 12.81], [6.456, 7.503, 5.522], [3.197, 10.248, 12.321], [9.923, 5.223, 10.094], [7.07, 8.876, 7.736], [3.523, 4.602, 13.441], [6.708, 4.903, 11.371], [6.524, 4.897, 9.755], [9.762, 4.532, 11.571], [3.299, 8.927, 13.313], [9.512, 8.738, 12.572], [3.097, 2.569, 7.912], [2.08, 8.963, 5.716], [1.762, 10.338, 6.546], [2.645, 7.499, 6.198], [8.332, 1.097, 7.196], [2.472, 10.2, 7.99], [7.482, 9.965, 5.376], [10.321, 6.966, 8.246], [2.384, 8.894, 10.098], [4.007, 6.961, 5.508], [0.584, 5.877, 9.206], [2.814, 7.674, 12.369], [2.395, 1.121, 5.792], [9.375, 9.96, 9.018], [4.036, 0.994, 9.952], [0.201, 0.15, 6.876], [9.241, 6.435, 7.124], [7.943, 5.784, 7.816], [10.446, 1.886, 10.373], [3.154, 8.936, 8.724], [0.332, 8.353, 11.677], [2.785, 1.481, 9.114], [5.884, 4.93, 5.224], [5.166, 3.822, 20.567], [5.169, 7.322, 20.56], [7.694, 0.329, 20.761], [-0.172, 7.342, 18.475], [7.691, 7.327, 20.758], [3.91, 0.322, 22.144], [7.428, 9.215, 17.128], [9.16, 3.825, 22.156], [2.44, 7.319, 20.751], [6.181, 5.443, 15.035], [3.076, 4.158, 17.764], [-0.081, 0.335, 20.563], [7.747, 1.715, 14.998], [1.231, 5.752, 18.872], [3.911, 3.82, 22.15], [7.415, 2.098, 17.247], [1.888, 9.239, 16.478], [5.2, 2.074, 22.524], [5.994, 0.36, 16.811], [-0.085, 3.822, 20.573], [9.16, 7.325, 22.145], [4.413, 4.443, 15.469], [9.941, 3.935, 18.324], [2.76, 2.068, 22.579], [1.098, 9.271, 18.801], [9.088, 8.936, 18.295], [-0.049, 9.077, 22.507], [9.072, 5.835, 18.202], [1.328, 9.073, 21.04], [-0.082, 7.321, 20.562], [2.444, 0.325, 20.754], [2.761, 9.07, 22.565], [9.01, 2.14, 18.61], [-0.367, 0.349, 18.445], [4.906, 3.74, 18.563], [8.618, 0.404, 16.933], [8.01, 5.58, 22.578], [9.163, 0.326, 22.148], [5.17, 0.332, 20.565], [1.324, 2.072, 21.053], [0.97, 7.41, 16.808], [5.199, 9.073, 22.512], [6.336, 2.154, 18.94], [6.576, 5.575, 21.05], [2.271, 2.291, 17.267], [7.691, 3.826, 20.77], [2.68, 5.671, 15.582], [2.761, 5.575, 22.576], [7.032, 5.484, 17.084], [6.578, 9.077, 21.048], [1.016, 1.948, 18.861], [4.799, 5.727, 17.191], [9.58, 0.818, 14.973], [7.282, 9.461, 14.952], [3.908, 7.32, 22.14], [1.323, 5.57, 21.052], [8.012, 9.076, 22.576], [2.768, 6.26, 17.444], [-0.05, 5.577, 22.524], [6.576, 2.076, 21.055], [3.405, 8.278, 17.445], [5.763, 3.379, 16.739], [6.371, 9.148, 18.81], [0.065, 2.3, 14.295], [6.459, 5.188, 18.942], [1.656, 6.483, 10.245], [8.329, 3.884, 16.918], [2.293, 9.083, 14.555], [8.012, 2.075, 22.584], [5.199, 5.574, 22.516], [-0.048, 2.072, 22.527], [2.44, 3.821, 20.767], [1.212, 4.167, 14.471], [5.873, 0.635, 14.469], [3.77, 1.984, 18.625], [4.828, 8.814, 13.832], [7.417, 7.335, 16.44], [2.863, 2.926, 15.422], [4.436, 10.317, 18.458], [0.621, 3.654, 16.777], [6.484, 6.328, 12.031], [8.888, 7.529, 13.394], [6.764, 7.357, 14.006], [0.515, 0.353, 16.505]]}, "run_times": ["melt and quench of 2 cells with the learned potential PET-MAD, 64 runs (156 atoms): 2,173 to 4,870 s each on 4 vCPUs (AMD EPYC, Intel Xeon).", "r²SCAN relaxation, 128 runs (156 atoms): 116 to 802 s each on 16 vCPUs (AMD EPYC, Intel Xeon).", "HSE06 single point, 4 runs (156 atoms): 356 to 681 s each on 16 vCPUs (AMD EPYC, Intel Xeon)."]}